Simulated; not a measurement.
{"reaction": "[Ga(H₂O)₆]³⁺ + C₂H₄O₇P₂⁴⁻ ⇌ [Ga(C₂H₅O₇P₂)(OH)(H₂O)₂]⁻ + 3 H₂O", "what": "Binding of C₂H₄O₇P₂⁴⁻, to give Ga(III) with 1 × 1-hydroxyethane-1,1-diphosphonate, at a net charge of −1", "ligand": {"name": "1-hydroxyethane-1,1-diphosphonate", "as_a_neutral_molecule": "C₂H₈O₇P₂", "SMILES_without_its_movable_protons,_and_with_its_donors_numbered": "[O-:1]P([O-:2])(=[O:3])C(C)([O-:7])P([O-:4])([O-:5])=[O:6]"}, "about": "An equilibrium in water at 25 °C and infinite dilution, of the sort that decides what wet etches, cleans and polishes dissolve and keep in solution. A complex here has one central atom, and is given in its lowest form found, with whatever number of bound waters that has. Ions and ligands are crossed to fill series, so many of these species would really precipitate, polymerise or react further, or form too slowly to be seen, and none of that is considered.", "series": ["Binding of C₂H₄O₇P₂⁴⁻, to give M(III) with 1 × 1-hydroxyethane-1,1-diphosphonate, at a net charge of −1", "Binding of L, with a charge of −4, to give Ga(III) with 1 × L, at a net charge of −1", "Binding of C₂H₄O₇P₂⁴⁻, to give Ga(III) with n × 1-hydroxyethane-1,1-diphosphonate, at a net charge of +3 − 4n"], "method": {"solvent": "There are two models of the water, both inside a continuum. The fuller one gives each solute 12 explicit outer waters, beyond any that are bound to its centre. The other has no outer waters. The continuum has no hydrogen bonds, and hydrates small or highly charged ions too weakly, so without outer waters a reaction that neutralises charge is often too favourable by many powers of ten.", "structures": "The learned potential OrbMol-v2, with a cheap continuum and corrections from DFT, searched the number of bound waters, the donors, the protons' places, the shape and the conformation. The lowest forms were then relaxed in B3LYP-D4 by PySCF, in C-PCM water with SMD's radii, with def2-SVP on H to F, def2-TZVP on heavier atoms (less the main groups' f functions), and diffuse functions on N, chalcogens and halogens. They were ranked by their free energy in ωB97M-V, the main method, less 8 kJ/mol for each bound water, which is our estimate of its gain from outer waters. The lowest was given outer waters, as were any close second and any likely form with one or two more bound waters, which may last only among outer ones. The lowest of those was then taken, by that method and the potential's vibrations, or by DFT's own where those were in doubt. It's used in every method. The model with no outer waters uses the form from which that cluster was begun, which needn't be its own lowest. Except under its clusters, a species is described below as it is with no outer waters.", "outer_waters": "The learned potential searched about 250 arrangements of the outer waters on that form, and B3LYP-D4 relaxed the whole of the likeliest cluster in which the solute keeps its protons and ligands. Its vibrations are from one-sided differences of DFT's forces, less the potential's estimate of their anharmonic error. A solute X has the chemical potential of X(H₂O)₁₂, less that of (H₂O)₁₂ at a twelfth of the liquid's concentration. One minimum so stands for the liquid's many arrangements. Bound waters may come off as it relaxes, which leaves more than 12 outer ones, and those further ones are subtracted at water's own chemical potential. The solute's conformation isn't searched again among the waters, so it may keep an inner hydrogen bond that they would really open. A free ligand, or an ion with only water's ligands, usually has the mean of two or three independent searches. Any CCSD(T) value with outer waters is ωB97M-V's, plus what CCSD(T) changes in the reaction without them, in which each proton is for this counted as H₃O⁺ less H₂O. There is none if a species has another form among the waters.", "free_energies": "All methods share the terms for nuclear motion: a rigid rotor with B3LYP-D4's unscaled harmonic vibrations, from differences of its forces, with Grimme's free-rotor entropy for modes under about 100 cm⁻¹. Small imaginary wavenumbers, which waters' nearly free turns often give, count as real. The terms include the spin's multiplicity and the symmetry number, which for a complex and its clusters is that of its donors on the nearest ideal polyhedron, halved if it's chiral and its ligand isn't. A linear complex has the whole molecule's, if that is larger. Other forms, conformers and orbital degeneracy aren't counted. Solutes are at 1 mol/L, and water is the pure liquid.", "energies": "Final energies are single points by PySCF, in the def2-TZVPD basis with density fitting, in SMD's continuum of water at 25 °C, with SMD18's radii for Br and I and at least 2 Å for each metal. Elements past Kr have def2's scalar-relativistic core potentials, and there is no other relativity, no spin–orbit coupling and no counterpoise correction. The second continuum is C-PCM, with 1.2 times the van der Waals radii (1.32 Å for H, and at least 2.4 Å for metals) and no surface tensions. The values in a vacuum are on the same structures. There most ions with two or more negative charges don't bind their last electrons, which only the basis holds in.", "water": "With outer waters, a water molecule's chemical potential is the step from (H₂O)₁₂ to (H₂O)₁₃, by the means of about 16 searches of each. Without them, it's that of one molecule in the continuum, at 55.34 mol/L.", "properties": "Charges, spins and Wiberg's bond orders are of ωB97M-V's orbitals in SMD, in intrinsic atomic orbitals that are built on the free atoms' Hartree–Fock orbitals. The frontier levels are that calculation's too, where the lowest empty one is often a diffuse state, and the dipole is about the centre of mass.", "tests": "Of 464 species that were searched again with twice the starts, 13 came out over 14 kJ/mol lower with outer waters, which is 2.5 powers of ten in a constant, and 13 as much higher. The largest fall was 25 kJ/mol. Of 925 searches of outer waters on ions that had several, 1 ended over 25 kJ/mol above their middle one, or the lower of two. Such a stray is left out, but wouldn't be noticed in a complex with a ligand, which nearly always has only one. In 189 reactions with no outer waters, ωB97M-V/def2-QZVPPD was 2.9 kJ/mol from the main method on average (4.2% of their free energies' mean size). In 189 reactions with no outer waters, ωB97M-V by Psi4 was 0.9 kJ/mol from the main method on average (1.3% of their free energies' mean size).", "runs": "The runs below include those on rival forms, whose warnings needn't apply to the forms that are used."}, "results": [{"model": "with 12 outer waters", "equation": "[Ga(H₂O)₆]³⁺ + C₂H₄O₇P₂⁴⁻ ⇌ [Ga(C₂H₅O₇P₂)(OH)(H₂O)₂]⁻ + 3 H₂O", "known_error": "Against 553 binding constants that were measured, or follow from measured constants, ωB97M-V's values with 12 outer waters were 2.5 powers of ten off on average (50% of their mean size), with a mean error of +1.8. The other methods' average misses were: PBE0-D3(BJ) 3.3, r²SCAN-D4 2.9, CCSD(T) 2.5 (on 131). Between like-charged cases that differ only in the ion or the ligand, the 2741 changes were off by 67% of their measured mean size, and 92% of the 1754 of a power of ten or more had the right sign. Within one oxidation state, the 2708 changes were off by 67% of their measured mean size, and 92% of the 1736 of a power of ten or more had the right sign. The check of ωB97M-V, whose marks were 2 powers of ten, 50% and 85%, was missed. For the 172 with a ligand that we class, like this one, as binding by two donors, the mean error was +2.3, with a standard deviation of 1.8. For the 6 with this case's charges, the mean error was +11.4, with a standard deviation of 2.8. For the 7 with this ion, the mean error was +3.3, with a standard deviation of 3.2. For the 5 with this ligand, the mean error was +2.5, with a standard deviation of 1.8.", "scatter": "Independent searches of one solute's outer waters scatter by about 6 kJ/mol, which here is a standard deviation of about 1.3 in the value.", "log₁₀ K of binding": {"ωB97M-V": 15.7, "PBE0-D3(BJ)": 19.1, "r²SCAN-D4": 15.3}, "agreement": "The 3 methods agree in sign, and span 3.8, or 24% of ωB97M-V's value. They share the structures and the model of the water, whose errors aren't in that spread."}, {"model": "with no outer waters", "equation": "[Ga(H₂O)₆]³⁺ + C₂H₄O₇P₂⁴⁻ ⇌ [Ga(C₂H₅O₇P₂)(OH)(H₂O)₂]⁻ + 3 H₂O", "known_error": "Against 553 binding constants that were measured, or follow from measured constants, ωB97M-V's values with no outer waters were 9.3 powers of ten off on average (185% of their mean size), with a mean error of +9.3. The other methods' average misses were: PBE0-D3(BJ) 10.0, r²SCAN-D4 10.1, LC-ωPBE-D3(BJ) 10.4, CCSD(T) 9.1 (on 188). Between like-charged cases that differ only in the ion or the ligand, the 2741 changes were off by 121% of their measured mean size, and 93% of the 1754 of a power of ten or more had the right sign. Within one oxidation state, the 2708 changes were off by 120% of their measured mean size, and 93% of the 1736 of a power of ten or more had the right sign. The check of ωB97M-V, whose marks were 2 powers of ten, 50% and 85%, was missed. For the 172 with a ligand that we class, like this one, as binding by two donors, the mean error was +9.8, with a standard deviation of 4.6. For the 6 with this case's charges, the mean error was +37.6, with a standard deviation of 11.6. For the 7 with this ion, the mean error was +16.2, with a standard deviation of 8.6. For the 5 with this ligand, the mean error was +17.5, with a standard deviation of 4.3.", "log₁₀ K of binding": {"ωB97M-V": 51.4, "PBE0-D3(BJ)": 54.5, "r²SCAN-D4": 52.0, "LC-ωPBE-D3(BJ)": 53.7}, "agreement": "The 4 methods agree in sign, and span 3.1, or 6% of ωB97M-V's value. They share the structures and the model of the water, whose errors aren't in that spread.", "in_another_continuum": {"ωB97M-V in C-PCM": 82.5}}], "free_energy's_parts_kJ_per_mol": {"ωB97M-V energy in a vacuum": -4947.3, "ωB97M-V SMD solvation": 4690.5, "B3LYP-D4 nuclear motion, with spin and symmetry": -36.4, "total with no outer waters": -293.2, "ωB97M-V change to the model with outer waters": 203.8, "total with 12 outer waters": -89.3}, "species": [{"species": "[Ga(H₂O)₆]³⁺", "spin": "singlet", "coordination_number": 6, "shape": "octahedral", "bonds_to_the_centre": [{"donor": "H₂O", "B3LYP-D4_lengths_Å": [1.991, 1.992, 1.993, 1.997, 1.997, 1.997], "ωB97M-V_bond_orders": [0.4, 0.4, 0.4, 0.41, 0.41, 0.41]}], "ωB97M-V_charges_e": {"Ga": 1.45, "H₂O, on average": 0.26}, "most_positive_proton": {"on": "O", "ωB97M-V_charge_e": 0.459, "B3LYP-D4_bond_length_Å": 0.974}, "ωB97M-V_levels_eV": {"highest filled": -13.334, "lowest empty": 0.024}, "ωB97M-V_dipole_D": 5.44, "ωB97M-V_SMD_solvation_energy_kJ_per_mol": -2002.0, "B3LYP-D4_zero_point_energy_kJ_per_mol": 399.4, "symmetry_number": 24, "searched": {"relaxations by the learned potential": 264, "constitutions ranked by DFT": 7, "forms that DFT began to relax": 4}, "its_clusters_with_outer_waters": [{"hydrogen_bonds_given_to_the_outer_waters": 12, "hydrogen_bonds_taken_from_them": 1, "ωB97M-V_charge_on_them_e": 1.03, "B3LYP-D4_bonds_to_the_centre_Å": {"H₂O": [1.981, 1.985, 1.989, 1.994, 2.031, 2.034]}, "ωB97M-V_chemical_potential_less_that_with_no_outer_waters_kJ_per_mol": -91.6}, {"hydrogen_bonds_given_to_the_outer_waters": 12, "hydrogen_bonds_taken_from_them": 2, "ωB97M-V_charge_on_them_e": 1.04, "B3LYP-D4_bonds_to_the_centre_Å": {"H₂O": [1.981, 1.982, 1.991, 1.997, 2.013, 2.026]}, "ωB97M-V_chemical_potential_less_that_with_no_outer_waters_kJ_per_mol": -92.7}, {"hydrogen_bonds_given_to_the_outer_waters": 12, "hydrogen_bonds_taken_from_them": 1, "ωB97M-V_charge_on_them_e": 1.04, "B3LYP-D4_bonds_to_the_centre_Å": {"H₂O": [1.988, 1.988, 1.991, 1.993, 2.008, 2.031]}, "ωB97M-V_chemical_potential_less_that_with_no_outer_waters_kJ_per_mol": -103.5}]}, {"species": "C₂H₄O₇P₂⁴⁻", "spin": "singlet", "the_ligands'_movable_protons_are_on": {"alcohol O": 1}, "most_positive_proton": {"on": "O", "ωB97M-V_charge_e": 0.375, "B3LYP-D4_bond_length_Å": 0.977}, "ωB97M-V_most_negative_donor's_charge_e": -1.23, "ωB97M-V_levels_eV": {"highest filled": -8.536, "lowest empty": 1.24}, "ωB97M-V_dipole_D": 9.44, "ωB97M-V_SMD_solvation_energy_kJ_per_mol": -3119.6, "B3LYP-D4_zero_point_energy_kJ_per_mol": 216.3, "symmetry_number": 1, "searched": {"relaxations by the learned potential": 264, "constitutions ranked by DFT": 2, "forms that DFT began to relax": 5}, "its_clusters_with_outer_waters": [{"hydrogen_bonds_given_to_the_outer_waters": 0, "hydrogen_bonds_taken_from_them": 15, "ωB97M-V_charge_on_them_e": -1.2, "ωB97M-V_chemical_potential_less_that_with_no_outer_waters_kJ_per_mol": -110.8}, {"hydrogen_bonds_given_to_the_outer_waters": 0, "hydrogen_bonds_taken_from_them": 14, "ωB97M-V_charge_on_them_e": -1.15, "ωB97M-V_chemical_potential_less_that_with_no_outer_waters_kJ_per_mol": -105.7}, {"hydrogen_bonds_given_to_the_outer_waters": 0, "hydrogen_bonds_taken_from_them": 15, "ωB97M-V_charge_on_them_e": -1.21, "ωB97M-V_chemical_potential_less_that_with_no_outer_waters_kJ_per_mol": -111.9}]}, {"species": "[Ga(C₂H₅O₇P₂)(OH)(H₂O)₂]⁻", "spin": "singlet", "coordination_number": 5, "shape": "trigonal bipyramidal", "opposite_each_other": ["H₂O and H₂O"], "bonds_to_the_centre": [{"donor": "phosphoryl O of C₂H₅O₇P₂", "B3LYP-D4_lengths_Å": [1.882, 1.897], "ωB97M-V_bond_orders": [0.55, 0.51]}, {"donor": "OH", "B3LYP-D4_lengths_Å": [1.82], "ωB97M-V_bond_orders": [0.75]}, {"donor": "H₂O", "B3LYP-D4_lengths_Å": [2.091, 2.106], "ωB97M-V_bond_orders": [0.33, 0.33]}], "ωB97M-V_charges_e": {"Ga": 1.34, "C₂H₅O₇P₂": -2.1, "H₂O, on average": 0.14, "OH": -0.52}, "the_ligands'_movable_protons_are_on": {"phosphoryl O": 1, "alcohol O": 1}, "most_positive_proton": {"on": "O", "ωB97M-V_charge_e": 0.434, "B3LYP-D4_bond_length_Å": 0.972}, "ωB97M-V_levels_eV": {"highest filled": -9.665, "lowest empty": 0.592}, "ωB97M-V_dipole_D": 7.63, "ωB97M-V_SMD_solvation_energy_kJ_per_mol": -338.7, "B3LYP-D4_zero_point_energy_kJ_per_mol": 427.0, "symmetry_number": 2, "searched": {"relaxations by the learned potential": 924, "constitutions ranked by DFT": 84, "forms that DFT began to relax": 20}, "other_forms": [{"form": "[Ga(C₂H₆O₇P₂)(OH)₂(H₂O)]⁻", "spin": "singlet", "shape": "trigonal bipyramidal", "donors": {"phosphoryl O of C₂H₆O₇P₂": 2, "OH": 2, "H₂O": 1}, "the_ligands'_movable_protons_are_on": {"phosphoryl O": 2, "alcohol O": 1}, "free_energy_above_it_with_no_outer_waters_kJ_per_mol": {"ωB97M-V": 4.8, "PBE0-D3(BJ)": 7.1, "r²SCAN-D4": 6.7, "LC-ωPBE-D3(BJ)": 6.5}}, {"form": "[Ga(C₂H₆O₇P₂)(OH)₂]⁻", "spin": "singlet", "shape": "tetrahedral", "donors": {"phosphoryl O of C₂H₆O₇P₂": 2, "OH": 2}, "the_ligands'_movable_protons_are_on": {"phosphoryl O": 2, "alcohol O": 1}, "free_energy_above_it_with_no_outer_waters_kJ_per_mol": {"ωB97M-V": -2.2, "PBE0-D3(BJ)": -5.4, "r²SCAN-D4": 2.0, "LC-ωPBE-D3(BJ)": -6.5}}], "B3LYP-D4_harmonic_wavenumbers_cm⁻¹": "85 91 118 147 164 168 181 189 208 217 225 231 238 241 262 264 273 290 300 328 332 339 350 363 410 412 423 429 467 497 528 559 588 631 654 655 662 778 786 869 882 902 932 958 967 994 1007 1083 1097 1128 1160 1180 1250 1306 1384 1435 1442 1598 1602 3040 3123 3127 3141 3194 3378 3745 3778 3783 3810", "B3LYP-D4_atoms_Å": "Ga 0.000 0.000 0.000; O 1.374 -0.040 1.307; P 1.481 0.656 2.686; O 2.193 2.067 2.479; O 2.207 -0.138 3.710; C -0.240 1.121 3.186; C -0.218 1.887 4.509; O -0.942 -0.132 3.339; P -1.038 2.147 1.831; O -1.360 1.092 0.707; O 0.058 3.089 1.318; O -2.296 2.776 2.346; H 0.277 2.861 4.394; H 0.311 1.310 5.282; H -1.251 2.064 4.845; O 0.908 1.716 -0.816; O 0.042 -0.975 -1.537; O -0.974 -1.564 0.989; H 1.565 2.671 1.984; H -1.822 0.041 3.713; H 0.679 2.426 -0.150; H 0.517 1.997 -1.660; H 0.512 -0.508 -2.243; H -1.069 -1.238 1.919; H -0.464 -2.390 1.039", "forms_compared_with_outer_waters": {"about": "Each is from its own search, and as DFT left it. Their free energies are by ωB97M-V and the learned potential's vibrations, and are unsure by about 10 kJ/mol. ", "forms": [{"form": "[Ga(C₂H₅O₇P₂)(OH)(H₂O)₂]⁻", "spin": "singlet", "shape": "trigonal bipyramidal", "donors": {"phosphoryl O of C₂H₅O₇P₂": 2, "H₂O": 2, "OH": 1}, "the_ligands'_movable_protons_are_on": {"phosphoryl O": 1, "alcohol O": 1}, "free_energy_kJ_per_mol": 0}, {"form": "[Ga(C₂H₆O₇P₂)(OH)₂(H₂O)]⁻", "spin": "singlet", "shape": "trigonal bipyramidal", "donors": {"phosphoryl O of C₂H₆O₇P₂": 2, "OH": 2, "H₂O": 1}, "the_ligands'_movable_protons_are_on": {"phosphoryl O": 2, "alcohol O": 1}, "free_energy_kJ_per_mol": 3}]}, "its_clusters_with_outer_waters": [{"hydrogen_bonds_given_to_the_outer_waters": 3, "hydrogen_bonds_taken_from_them": 9, "ωB97M-V_charge_on_them_e": -0.21, "B3LYP-D4_bonds_to_the_centre_Å": {"phosphoryl O of C₂H₅O₇P₂": [1.897, 1.923], "OH": [1.838], "H₂O": [2.04, 2.054]}, "ωB97M-V_chemical_potential_less_that_with_no_outer_waters_kJ_per_mol": -28.6}], "the_first_cluster's_B3LYP-D4_atoms_Å": "Ga 0.000 0.000 0.000; O 1.279 0.891 1.127; P 1.084 1.967 2.219; O 1.143 3.409 1.547; O 2.096 1.886 3.312; C -0.676 1.842 2.777; C -0.967 2.905 3.839; O -0.854 0.522 3.317; P -1.792 2.072 1.278; O -1.687 0.695 0.520; O -1.174 3.172 0.424; O -3.206 2.292 1.750; H -0.862 3.918 3.429; H -0.276 2.792 4.687; H -1.996 2.784 4.205; O 0.159 1.517 -1.376; O 0.451 -1.295 -1.225; O -0.220 -1.415 1.453; H 0.308 3.542 0.992; H -1.811 0.395 3.562; H -0.255 2.307 -0.954; H 1.124 1.751 -1.571; H 0.508 -0.919 -2.117; H -0.486 -0.899 2.252; H 0.642 -1.873 1.693; O 1.302 -0.245 5.024; H 1.802 0.448 4.548; H 0.421 -0.150 4.613; O 5.515 3.600 1.255; H 5.266 2.757 1.716; H 6.286 3.372 0.715; O 4.706 1.275 2.459; H 4.520 0.758 1.646; H 3.811 1.482 2.812; O 2.701 2.023 -1.841; H 3.151 1.311 -1.333; H 2.922 2.840 -1.323; O 2.837 -2.350 -0.593; H 3.121 -3.049 -1.200; H 1.950 -2.028 -0.917; O -3.448 -1.329 1.313; H -2.817 -0.647 0.990; H -2.906 -2.125 1.417; O -3.539 0.246 3.630; H -3.644 1.060 3.089; H -3.616 -0.462 2.950; O 2.103 -2.548 2.010; H 2.025 -3.458 2.332; H 2.469 -2.620 1.094; O 3.245 4.164 -0.222; H 2.542 3.969 0.429; H 4.084 3.978 0.265; O -3.827 4.797 2.570; H -3.629 3.876 2.261; H -4.578 5.087 2.031; O 3.733 0.195 0.044; H 3.607 -0.744 -0.217; H 2.884 0.429 0.479; O -1.549 6.263 1.973; H -2.373 5.764 2.188; H -1.717 7.162 2.292"}], "run_times": ["a search by a learned potential (OrbMol-v2, with a cheap continuum), with single points by B3LYP-D4 in C-PCM water in PySCF, 2 runs (3 to 22 atoms): 18 to 231 s each on 8 vCPUs (AMD EPYC).", "relaxation of the likeliest forms by B3LYP-D4 in C-PCM water, in PySCF, 2 runs (15 to 19 atoms): 287 to 344 s each on 8 vCPUs (AMD EPYC).", "a search by a learned potential (OrbMol-v2, with a cheap continuum), with single points and forces by B3LYP-D4 in C-PCM water in PySCF (22 atoms): 124 s on 8 vCPUs (Intel Xeon).", "relaxation of the likeliest forms by B3LYP-D4 in C-PCM water, in PySCF (3 atoms): 17 s on 4 vCPUs (AMD EPYC).", "vibrations by B3LYP-D4 in C-PCM water, in PySCF (3 atoms): 5 s on 4 vCPUs (AMD EPYC).", "def2-TZVPD single points in PySCF, in four functionals in SMD water, and in ωB97M-V also in C-PCM and a vacuum, 6 runs (3 to 19 atoms): 11 to 415 s each on 4 vCPUs (AMD EPYC, Intel Xeon).", "vibrations by B3LYP-D4 in C-PCM water, in PySCF, 5 runs (15 to 25 atoms): 218 to 1,332 s each on 16 vCPUs (AMD EPYC, Intel Xeon).", "a search of outer waters by a learned potential (OrbMol-v2, with a cheap continuum), 8 runs (51 to 61 atoms): 715 to 1,435 s each on 32 vCPUs (AMD EPYC, Intel Xeon).", "relaxation with outer waters by B3LYP-D4 in C-PCM water, in PySCF, 6 runs (51 to 55 atoms): 715 to 1,481 s each on 16 vCPUs (AMD EPYC, Intel Xeon).", "vibrations with outer waters by B3LYP-D4 in C-PCM water, in PySCF, 16 runs (51 to 61 atoms): 1,542 to 3,663 s each on 32 vCPUs (AMD EPYC, Intel Xeon).", "def2-TZVPD single points in PySCF, in three functionals in SMD water, 3 runs (55 atoms): 912 to 1,044 s each on 16 vCPUs (AMD EPYC).", "a search by a learned potential (OrbMol-v2, with a cheap continuum), with single points by B3LYP-D4 in C-PCM water in PySCF, 2 runs (15 to 28 atoms): 89 to 464 s each on 16 vCPUs (Intel Xeon).", "def2-TZVPD single points in PySCF, in three functionals in SMD water, 5 runs (51 to 61 atoms): 578 to 1,274 s each on 32 vCPUs (AMD EPYC, Intel Xeon).", "relaxation of the likeliest forms by B3LYP-D4 in C-PCM water, in PySCF, 3 runs (25 to 28 atoms): 532 to 1,158 s each on 16 vCPUs (AMD EPYC).", "a search by a learned potential (OrbMol-v2, with a cheap continuum), with single points and forces by B3LYP-D4 in C-PCM water in PySCF, 2 runs (28 to 31 atoms): 1,076 to 1,451 s each on 16 vCPUs (AMD EPYC).", "def2-TZVPD single points in PySCF, in four functionals in SMD water, and in ωB97M-V also in C-PCM and a vacuum, 11 runs (22 to 28 atoms): 429 to 1,641 s each on 8 vCPUs (AMD EPYC, Intel Xeon).", "a search for forms with more bound waters by a learned potential (OrbMol-v2, with a cheap continuum), with single points by B3LYP-D4 in C-PCM water in PySCF (28 atoms): 109 s on 8 vCPUs (AMD EPYC).", "relaxation with outer waters by B3LYP-D4 in C-PCM water, in PySCF, 2 runs (61 atoms): 989 to 2,222 s each on 32 vCPUs (AMD EPYC)."]}